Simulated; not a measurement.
{"formula": "CaPt4In", "space_group": "F-43m", "property": "electric field gradients and quadrupole couplings", "method": {"name": "r²SCAN", "program": "dft", "known_error": "These runs use's own PAW data, which differ from the ground state's."}, "notes": ["The gradients are for atoms at rest. Vzz is the tensor's principal value of largest size.", "Spin–orbit coupling is left out, which can move the gradients at and beside Pt and In. In our tests it moved some heavy elements' by next to nothing, and Bi's in Bi₂Se₃ by over half.", "We haven't compared a gradient at Pt with measurement, so the known error doesn't cover it."], "values": {"sites": {"Ca": {"Vzz_1e21_V_per_m2": 0.0}, "Pt": {"Vzz_1e21_V_per_m2": -27.1, "asymmetry": 0.0, "Vzz_axis": "along ⟨111⟩"}, "In": {"Vzz_1e21_V_per_m2": 0.0}}}, "structure": {"cell": {"a": 7.593}, "sites": [["Ca", "4a", 0, 0, 0], ["Pt", "16e", 0.6246, 0.6246, 0.6246], ["In", "4c", 0.25, 0.25, 0.25]], "relaxed_in": "r²SCAN", "starting_structure": "a calculated one from the Alexandria database"}, "ground_state": {"method": "r²SCAN", "program": "dft", "energy_above_hull_meV_per_atom": 41, "magnetic_order": "none"}, "notes_on_the_results": {"notes": ["Among the atoms of Pt, Vzz lies along 4 different directions.", "By Löwdin's projections in the DFT code, Pt's d orbitals hold 9.01 electrons, and dxy + dx²−y² − (dxz + dyz)/2 − dz² is +0.18, with z along the axis of Vzz. These counts move charge from anions to cations, so they compare only between sites with like neighbours, and to about 0.03 electron. A positive imbalance makes Vzz more positive, but uneven p orbitals, which aren't counted, often outweigh it.", "The gradient at Pt is what is left of large parts that cancel."]}, "run_times": {"this_property": ["r²SCAN single point with electric field gradients (6 atoms, 15×15×15 k-mesh): 41 s on 4 vCPUs (Intel Xeon).", "r²SCAN single point with electric field gradients on a coarser k-mesh as a check (6 atoms, 12×12×12 k-mesh): 25 s on 4 vCPUs (Intel Xeon).", "r²SCAN single point (6 atoms, 9×9×9 k-mesh): 12 s on 4 vCPUs (AMD EPYC).", "Together these used 5.2 vCPU-minutes."]}}